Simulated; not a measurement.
{"formula": "CuCrGeS4", "space_group": "Imma", "property": "Bader charges", "method": {"name": "r²SCAN, with Bader's analysis of the density", "program": "our DFT code", "known_error": "In our tests on over 100 crystals, our DFT code's and VASP's mean charges of an element differed by 0.01 e in the median, and by about 0.3 e at most, in perchlorates, where our DFT code's match a calculation with all the electrons."}, "notes": ["A Bader charge is not an oxidation state: in a salt it's usually smaller, and in an alloy it also counts how the atoms share the space.", "Our own script averages the atoms' charges, and gives any maximum of the density on a bond between two like atoms of a non-metal or metalloid to those atoms.", "The remaining notes are on the crystal's structure and ground state.", "r²SCAN can choose the wrong magnetic order, or give one to a crystal that really has none."], "caution": "The crystal's structure or ground state is in some doubt; see the notes after the results.", "values": {"mean_charges_e": {"Cu": 0.6, "Cr": 1.41, "Ge": 1.39, "S": -0.85}, "mean_basin_volumes_Å3": {"Cu": 13.7, "Cr": 9.5, "Ge": 11.1, "S": 22.0}}, "structure": {"cell": {"a": 7.017, "b": 7.063, "c": 9.866}, "sites": [["Cu", "4e", 0, 0.25, 0.6314], ["Cr", "4c", 0.25, 0.25, 0.25], ["Ge", "4a", 0, 0, 0], ["S", "8h", 0, 0.0179, 0.2426], ["S", "8i", 0.2396, 0.25, 0.0072]], "relaxed_in": "r²SCAN", "starting_structure": "a calculated one from the Alexandria database"}, "ground_state": {"method": "r²SCAN", "program": "our DFT code", "energy_above_hull_meV_per_atom": 0, "magnetic_order": "antiferromagnetic"}, "notes_on_the_results": {"notes": ["The remaining notes are on the crystal's structure and ground state.", "Without a U, the gap in r²SCAN of a compound with moments on an open d shell can be several times too narrow."]}, "run_times": {"this_property": ["Our DFT code, r²SCAN single point with Bader charges (28 atoms, 90 k-points, spin-polarised): 52 s on 16 vCPUs (AMD EPYC)."]}}